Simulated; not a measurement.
{"material": "amorphous Zr₂Al₂O₇", "defect": "interstitial Ag", "method": "These results are calculated by density functional theory, in the hybrid HSE06 unless a key names another functional. The film is modelled by 6 periodic cells, with no surface, which were chosen from 8 for a low energy and a wide gap. First the learned potential PET-MAD-S 1.6 quenched them from the melt at about 60 K/ps, with springs to keep hot anions from pairing. r²SCAN then aged each by keeping whichever of over 100 local disturbances lowered it, and r²SCAN+rVV10 relaxed it to zero stress. Plain r²SCAN then relaxed its atoms once more. Each site is a random hollow of a cell. The film only relaxes about the defect, and isn't melted or annealed with it, so an impurity that was there during growth may be bonded otherwise. The search can move the defect by a bond or more, and to another place at each charge. Our plane-wave PAW DFT code relaxed each charge at fixed volume and spin, first in r²SCAN (500 eV) from distorted starts and from the neighbouring charges' structures, and then in HSE06 (450 eV) from the best of those, and at some sites also from the bond that two holes make in the cell with nothing added, at Γ. Spin–orbit coupling and zero-point motion are left out. Charged cells have Kumagai and Oba's correction, and vertical levels that of Gake et al., both in our own code, with the film's dielectric constants from perturbation theory in r²SCAN, at Γ in one to three of its cells. A carrier that is trapped away from the defect gets a point charge of its own, even in a neutral cell. Where such a neutral has one pair and no spin, the defect's point charge is shifted by the dipole of the ions' moves. With a distant carrier the correction is rough, and can be off by more than the error stated below.", "known_error": "In our tests, mostly on vacancies, H and main-group guests in oxides and nitrides, a site's thermodynamic level in HSE06 moved by 0.05 eV in VASP at the same structures (root mean square), by 0.2 in a cell four times as large, and by 0.2 with 60% more starts, which moved a mean of six sites by 0.1. Most hardly moved, and a few by 1 eV or more. Those starts moved HSE06's vertical levels by 0.4 eV, and formation energies in both HSE06 and r²SCAN by 0.2, apart from two sites in Si₃N₄. Where we compared them, HSE06's gaps of such cells lay from about 1.5 eV under measured ones (SiO₂ and AlN) to about 1 over (Nb₂O₅), so whether a level near an edge is in a real film's gap isn't settled.", "check_against_measurements": "In HSE06, eleven vertical levels in amorphous oxides were 0.9 eV from measured absorption, photoemission and detrapping energies (root mean square), which misses our bar of 0.6, though an absorption also has the attraction that these leave out. The error in a change was 1.2 eV, against 2.1 for predicting none. HSE06's thermodynamic levels in two silicate glasses failed against redox potentials in melts: under 80% of pairs were in order, and changes were worse than predicting none. A melt compensates each charge and these cells don't, and the errors follow the defect's charge, by about 1 eV for each unit.", "definitions": "A level is the Fermi level at which two relaxed charges are equal in energy, whatever barrier lies between them. A vertical level keeps the atoms of its first charge, and has no attraction between electron and hole. Each method's edges are its own highest filled and lowest empty levels of the same cell with nothing added. They can be tail states, and they and the film's own traps can lie on the miscoordinated atoms that a fast quench leaves. U is the level at which a charge gains an electron less that at which it loses one. It is given only at sites where every carrier is on or beside the defect, and the spin on the Ag changes in both steps with no bond between anions made or broken, so its mean needn't be the difference of the mean levels. A carrier counts as spread if under about half of it lies in a sphere of 15 atoms' volume. So small a cell can't hold a shallow, hydrogen-like state. A state with no unpaired electron is spin-restricted. Each method has its own state of each charge, which is the lowest that it found before any correction, except that one with a spread carrier has to be 0.7 eV lower to count, and one with a carrier trapped elsewhere 0.5 eV. Charges that weren't tried can be lower, as the film itself can trap further carriers. A bond is any contact within 0.45 Å of the covalent radii's sum that no third atom bridges at over 80°. But two cations, or two anions, that have two N or O neighbours in common count as bonded only if they share a filled orbital near the gap. Formation energies have the Fermi level at the method's own valence edge, and exchange atoms with fcc Ag. They leave out what the glass itself gained, where undoing the defect shows a gain. If the Ag held all the change, its formal valence would be the charge. An atom's spin or share is that in its Voronoi cell. Where a state lists contacts between the film's cations, two that have an N or O neighbour in common appear only if they share a filled orbital near the gap. A real bond can be missing from that list.", "charges_tried": ["+3", "+2", "+1", "0", "−1"], "site": "5 of 6", "place_angstrom": [4.72, 9.07, 9.51], "the_host_cells_atoms_by_number_of_bonds_in_r2scan": {"Al": {"4": 6, "5": 8, "6": 6}, "O": {"2": 1, "3": 45, "4": 22, "5": 2}, "Zr": {"5": 1, "6": 5, "7": 12, "8": 2}}, "structure_before_relaxing_made_from_the_r2scan_host": {"lattice_angstrom": [[10.869, -0.009, 0.049], [-0.009, 10.993, -0.006], [0.049, -0.006, 10.431]], "positions_angstrom": {"Al1": [4.54, 2.2, 2.85], "Al2": [7.23, 6.58, 1.4], "Al3": [8.77, 4.85, 7.53], "Al4": [7.01, 7.08, 8.87], "Al5": [2.07, 6.8, 0.19], "Al6": [7.71, 7.57, 6.02], "Al7": [2.4, 2.73, 5.15], "Al8": [10.61, 6.17, 1.85], "Al9": [3.78, 3.19, 8.09], "Al10": [0.81, 1.35, 6.95], "Al11": [2.2, 9.69, 9.17], "Al12": [6.32, 4.21, 2.94], "Al13": [1.89, 7.08, 7.37], "Al14": [0.9, 4.27, 7.18], "Al15": [6.48, 4.08, 9.86], "Al16": [10.73, 0.27, 9.33], "Al17": [2.63, 1.6, 0.32], "Al18": [9.0, 5.16, 4.29], "Al19": [6.86, 0.26, 3.56], "Al20": [4.09, 6.06, 8.89], "O21": [10.3, 10.08, 3.22], "O22": [1.22, 5.75, 6.29], "O23": [7.69, 0.36, 1.95], "O24": [5.91, 7.18, 5.48], "O25": [10.47, 1.78, 8.33], "O26": [1.42, 1.98, 3.73], "O27": [4.53, 3.98, 2.56], "O28": [4.63, 10.39, 7.67], "O29": [9.18, 8.86, 5.87], "O30": [0.25, 7.78, 7.9], "O31": [10.21, 2.39, 2.43], "O32": [8.55, 1.32, 4.14], "O33": [1.42, 8.1, 5.55], "O34": [4.32, 8.1, 2.23], "O35": [5.29, 10.44, 3.0], "O36": [7.63, 3.9, 8.44], "O37": [5.32, 7.36, 8.68], "O38": [1.88, 6.07, 2.02], "O39": [0.51, 9.73, 10.02], "O40": [10.82, 4.63, 1.04], "O41": [3.54, 6.63, 4.18], "O42": [6.42, 0.64, 5.35], "O43": [9.19, 2.91, 10.43], "O44": [3.74, 6.48, 6.97], "O45": [0.26, 7.19, 0.34], "O46": [8.87, 6.48, 2.0], "O47": [2.47, 8.55, 0.35], "O48": [7.41, 9.53, 4.18], "O49": [6.85, 8.86, 7.02], "O50": [2.08, 10.28, 2.38], "O51": [0.95, 1.31, 10.34], "O52": [6.52, 2.17, 9.91], "O53": [3.2, 10.86, 10.04], "O54": [3.78, 2.18, 9.52], "O55": [10.35, 4.6, 8.26], "O56": [3.42, 3.81, 6.41], "O57": [3.84, 1.22, 1.6], "O58": [3.95, 1.98, 4.45], "O59": [6.32, 2.14, 3.16], "O60": [8.75, 4.31, 5.85], "O61": [2.49, 1.23, 6.31], "O62": [0.74, 2.95, 6.05], "O63": [5.01, 1.94, 7.36], "O64": [8.09, 3.92, 3.42], "O65": [10.67, 5.2, 3.64], "O66": [2.02, 3.2, 0.94], "O67": [2.32, 4.39, 4.16], "O68": [6.96, 5.92, 10.2], "O69": [0.12, 7.64, 2.97], "O70": [9.61, 9.98, 8.11], "O71": [7.2, 0.06, 8.56], "O72": [9.12, 0.4, 10.19], "O73": [4.91, 4.48, 8.81], "O74": [3.83, 6.16, 0.27], "O75": [8.26, 1.65, 6.8], "O76": [1.89, 3.52, 8.45], "O77": [9.44, 9.06, 1.13], "O78": [2.25, 6.23, 8.94], "O79": [1.17, 10.76, 7.96], "O80": [8.04, 6.51, 7.5], "O81": [5.61, 10.26, 0.19], "O82": [6.89, 3.91, 1.23], "O83": [6.0, 4.2, 4.88], "O84": [10.73, 0.31, 5.83], "O85": [6.07, 6.02, 2.65], "O86": [2.76, 8.61, 7.89], "O87": [4.41, 9.47, 5.24], "O88": [7.09, 8.33, 1.95], "O89": [8.47, 6.82, 4.56], "O90": [7.97, 8.31, 9.63], "Zr91": [5.14, 0.71, 9.17], "Zr92": [10.55, 0.92, 3.88], "Zr93": [4.37, 0.57, 5.95], "Zr94": [3.9, 10.02, 1.46], "Zr95": [7.96, 10.5, 6.7], "Zr96": [8.28, 1.89, 8.83], "Zr97": [4.37, 5.26, 5.45], "Zr98": [0.68, 9.19, 1.63], "Zr99": [0.15, 9.37, 6.51], "Zr100": [9.99, 8.29, 9.5], "Zr101": [1.05, 3.66, 2.59], "Zr102": [7.61, 10.09, 0.36], "Zr103": [0.35, 3.29, 9.92], "Zr104": [8.88, 8.44, 3.13], "Zr105": [4.71, 8.46, 6.99], "Zr106": [7.42, 2.65, 5.23], "Zr107": [8.27, 2.4, 1.75], "Zr108": [3.98, 5.94, 2.19], "Zr109": [5.53, 8.5, 3.76], "Zr110": [1.43, 6.46, 4.34], "Ag111": [4.72, 9.07, 9.51]}}, "gap_in_hse06_ev": 4.98, "gap_in_r2scan_ev": 3.8, "levels": [{"charges": "+3/+2", "above_valence_edge_in_hse06_ev": 0.22, "below_conduction_edge_in_hse06_ev": 4.76, "above_valence_edge_in_r2scan_ev": -0.32}, {"charges": "+2/+1", "above_valence_edge_in_hse06_ev": 0.8, "below_conduction_edge_in_hse06_ev": 4.17, "above_valence_edge_in_r2scan_ev": 0.31}, {"charges": "+1/0", "above_valence_edge_in_hse06_ev": 4.27, "below_conduction_edge_in_hse06_ev": 0.7, "above_valence_edge_in_r2scan_ev": 3.43, "notes_on_hse06": ["Here a carrier lies mainly on the film's atoms beyond the defect's first neighbours at charge 0, in a trap that the film has anyway or that the defect made."]}, {"charges": "0/−1", "above_valence_edge_in_hse06_ev": 5.01, "below_conduction_edge_in_hse06_ev": -0.03, "above_valence_edge_in_r2scan_ev": 4.07, "notes_on_hse06": ["Here it lies above the conduction edge, so charge −1 is at best metastable.", "Here a carrier lies mainly on the film's atoms beyond the defect's first neighbours at charge 0 and −1, in a trap that the film has anyway or that the defect made."]}], "vertical_levels": [{"from_charge": "+3", "to_charge": "+2", "above_valence_edge_in_hse06_ev": 1.51, "below_conduction_edge_in_hse06_ev": 3.47}, {"from_charge": "+2", "to_charge": "+1", "above_valence_edge_in_hse06_ev": 2.24, "below_conduction_edge_in_hse06_ev": 2.74}, {"from_charge": "+1", "to_charge": "+2", "above_valence_edge_in_hse06_ev": -0.43, "below_conduction_edge_in_hse06_ev": 5.4, "notes_on_hse06": ["Here it lies within the valence band."]}], "u_by_charge_in_hse06_ev": {"+2": 0.59}, "states_in_hse06": [{"charge": "+3", "unpaired_electrons": 0, "carriers": "on or beside the defect", "lowest_of_the_charges_tried_at_fermi_levels": "below 0.22 eV", "formation_energy_in_r2scan_ev": 0.1, "correction_included_in_hse06_ev": 1.92, "bonds_of_the_added_Ag": "O at 1.97, O at 1.99, O at 1.99, O at 2.03 Å", "other_minima": [{"uncorrected_energy_over_this_in_hse06_ev": -0.35, "unpaired_electrons": 0, "carriers": "some trapped elsewhere in the film"}, {"uncorrected_energy_over_this_in_hse06_ev": -0.21, "unpaired_electrons": 2, "carriers": "some trapped elsewhere in the film"}], "unpaired_electrons_tried_in_either_method": [0, 2], "starts": {"HSE06": 3, "r²SCAN": 21}, "largest_force_ev_per_angstrom": 0.035, "relaxed_positions_of_atoms_that_moved_over_0.15_angstrom": {"Al2": [7.21, 6.2, 1.44], "O27": [4.58, 3.8, 2.46], "O37": [5.28, 7.42, 8.83], "O49": [6.81, 8.74, 7.13], "O50": [1.9, 10.34, 2.45], "O67": [2.45, 4.44, 3.94], "O71": [7.16, 0.03, 8.72], "O74": [3.94, 6.25, 0.33], "O81": [5.54, 9.92, 0.21], "O82": [6.99, 4.1, 1.26], "O85": [5.9, 5.92, 2.71], "O88": [7.02, 8.09, 1.98], "Zr94": [3.68, 10.2, 1.61], "Zr95": [7.89, 10.45, 6.84], "Zr104": [8.79, 8.31, 3.09], "Zr108": [3.8, 5.59, 2.35], "Ag111": [4.97, 7.98, 10.72]}}, {"charge": "+2", "unpaired_electrons": 1, "carriers": "on or beside the defect", "lowest_of_the_charges_tried_at_fermi_levels": "above 0.22 eV and below 0.80 eV", "formation_energy_in_r2scan_ev": -0.23, "correction_included_in_hse06_ev": 1.06, "bonds_of_the_added_Ag": "O at 2.11, O at 2.11, O at 2.15, O at 2.19 Å", "atoms_with_most_spin": [{"atom": "Ag111", "spin": 0.47}, {"atom": "O34", "spin": 0.17, "from_the_added_atom_angstrom": 2.1, "bonds": "Zr at 2.02, Ag at 2.11, Zr at 2.17, Zr at 2.54 Å"}, {"atom": "O74", "spin": 0.14, "from_the_added_atom_angstrom": 2.2, "bonds": "Al at 1.90, Al at 1.95, Zr at 2.06, Ag at 2.15 Å"}, {"atom": "O81", "spin": 0.1, "from_the_added_atom_angstrom": 2.2, "bonds": "Zr at 2.08, Ag at 2.19, Zr at 2.21, Zr at 2.32 Å"}], "unpaired_electrons_tried_in_either_method": [1], "starts": {"HSE06": 1, "r²SCAN": 13}, "largest_force_ev_per_angstrom": 0.041, "relaxed_positions_of_atoms_that_moved_over_0.15_angstrom": {"Al2": [7.21, 6.25, 1.45], "O27": [4.56, 3.82, 2.47], "O50": [1.91, 10.34, 2.42], "O67": [2.4, 4.41, 3.97], "O82": [6.98, 4.08, 1.25], "O85": [5.92, 5.93, 2.7], "O88": [7.02, 8.11, 1.96], "Zr94": [3.72, 10.17, 1.6], "Zr104": [8.79, 8.34, 3.07], "Zr108": [3.82, 5.64, 2.32], "Ag111": [5.07, 8.02, 10.72]}}, {"charge": "+1", "unpaired_electrons": 0, "carriers": "on or beside the defect", "lowest_of_the_charges_tried_at_fermi_levels": "above 0.80 eV and below 4.27 eV", "formation_energy_in_r2scan_ev": 0.08, "correction_included_in_hse06_ev": 0.41, "bonds_of_the_added_Ag": "O at 2.17, O at 2.19, O at 2.43, O at 2.50 Å", "unpaired_electrons_tried_in_either_method": [0, 2], "starts": {"HSE06": 2, "r²SCAN": 11}, "largest_force_ev_per_angstrom": 0.026, "relaxed_positions_of_atoms_that_moved_over_0.15_angstrom": {"O24": [5.97, 7.3, 5.39], "O37": [5.42, 7.17, 8.5], "O81": [5.64, 10.39, 0.29], "Zr94": [3.83, 10.19, 1.63], "Zr97": [4.22, 5.11, 5.36], "Ag111": [5.01, 8.36, 10.29]}}, {"charge": "0", "unpaired_electrons": 1, "carriers": "some trapped elsewhere in the film", "lowest_of_the_charges_tried_at_fermi_levels": "above 4.27 eV", "formation_energy_in_r2scan_ev": 3.51, "correction_included_in_hse06_ev": 0.04, "bonds_of_the_added_Ag": "O at 2.17, O at 2.20, O at 2.45, O at 2.50 Å", "atoms_with_most_spin": [{"atom": "Zr100", "spin": 0.51, "from_the_added_atom_angstrom": 4.9, "bonds": "O at 2.03, O at 2.06, O at 2.12, O at 2.17, O at 2.24, O at 2.30 Å"}, {"atom": "Zr102", "spin": 0.17, "from_the_added_atom_angstrom": 3.3, "bonds": "O at 2.02, O at 2.06, O at 2.10, O at 2.16, O at 2.17, O at 2.41, O at 2.55 Å"}], "other_minima": [{"uncorrected_energy_over_this_in_hse06_ev": 0.22, "unpaired_electrons": 1}], "unpaired_electrons_tried_in_either_method": [1], "starts": {"HSE06": 3, "r²SCAN": 11}, "largest_force_ev_per_angstrom": 0.026, "relaxed_positions_of_atoms_that_moved_over_0.15_angstrom": {"Al4": [7.09, 6.95, 8.83], "O30": [0.32, 7.91, 7.92], "O37": [5.41, 7.13, 8.49], "O81": [5.65, 10.37, 0.28], "Zr94": [3.83, 10.17, 1.61], "Zr97": [4.25, 5.13, 5.38], "Ag111": [5.03, 8.34, 10.29]}}, {"charge": "−1", "unpaired_electrons": 0, "carriers": "some trapped elsewhere in the film", "formation_energy_in_r2scan_ev": 7.58, "correction_included_in_hse06_ev": -0.14, "bonds_of_the_added_Ag": "O at 2.16, O at 2.20, O at 2.46, O at 2.52 Å", "trapped_pairs": [{"what": "a pair of electrons", "mainly_on": [{"atom": "Zr100", "share": 0.33, "from_the_added_atom_angstrom": 4.9, "bonds": "O at 2.02, O at 2.12, O at 2.15, O at 2.19, O at 2.21, O at 2.32 Å"}, {"atom": "Zr102", "share": 0.2, "from_the_added_atom_angstrom": 3.3, "bonds": "O at 2.05, O at 2.10, O at 2.16, O at 2.17, O at 2.18, O at 2.42, O at 2.56 Å"}]}], "unpaired_electrons_tried_in_either_method": [0], "starts": {"HSE06": 3, "r²SCAN": 13}, "largest_force_ev_per_angstrom": 0.028, "relaxed_positions_of_atoms_that_moved_over_0.15_angstrom": {"Al4": [7.09, 6.91, 8.83], "Al20": [4.04, 5.96, 8.78], "O24": [5.96, 7.29, 5.38], "O30": [0.36, 7.94, 7.94], "O37": [5.41, 7.11, 8.48], "O43": [9.17, 3.06, 10.38], "O72": [9.15, 0.6, 10.28], "O90": [7.86, 8.18, 9.7], "Zr94": [3.83, 10.16, 1.58], "Zr97": [4.24, 5.12, 5.36], "Zr102": [7.78, 10.09, 0.32], "Ag111": [5.04, 8.35, 10.26]}}]}